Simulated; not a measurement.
{"formula": "Ta6FeAl", "space_group": "Pm-3", "property": "magnetic ordering temperature, exchange couplings and magnons", "method": {"name": "r²SCAN linear response, with a classical Monte Carlo", "program": "The DFT code and UppASD 6.0.2"}, "notes": ["The spins are turned slightly, with all the electrons free to relax, and the energy is mapped on E = −Σ J e·e over pairs of unit vectors, so a positive J favours parallel spins.", "The model leaves out anisotropy, which can hold a collinear order against a small gain.", "The Curie–Weiss temperature is much rougher than an ordering temperature, and can have the wrong sign where couplings compete.", "A coupling's neighbours are the number of such pairs that an atom of its first site has, on average.", "The values leave out spin–orbit coupling.", "The remaining notes are on the crystal's structure and ground state.", "r²SCAN puts the magnetic metals Cr, Fe and Co too low in energy beside many of their compounds, so one that has been made can seem unstable, most of all where that element is among its competing phases.", "r²SCAN can give a metal moments that are too large, or that the real one lacks, and can choose the wrong order."], "caution": "Some of these results are doubtful; see the notes after them.", "values": {"neel_temperature_K": null, "mean_field_temperature_K": null, "curie_weiss_temperature_K": -337, "model_keeps_the_order": false, "magnon_bandwidth_meV": null, "mean_spins_by_hirshfeld_partitioning_μB": {"Fe": 2.13}, "chief_couplings": [{"pair": "Fe–Fe", "distance_Å": 5.13, "neighbours": 6, "spins": "opposed", "J_meV": -12.2}, {"pair": "Fe–Fe", "distance_Å": 7.25, "neighbours": 12, "spins": "parallel", "J_meV": 0.21}, {"pair": "Fe–Fe", "distance_Å": 8.89, "neighbours": 8, "spins": "opposed", "J_meV": 0.9}, {"pair": "Fe–Fe", "distance_Å": 12.57, "neighbours": 24, "spins": "parallel", "J_meV": -0.7}]}, "structure": {"cell": {"a": 5.13}, "sites": [["Ta", "6f", 0.2463, 0, 0.5], ["Fe", "1a", 0, 0, 0], ["Al", "1b", 0.5, 0.5, 0.5]], "relaxed_in": "r²SCAN", "starting_structure": "a guess, made by putting other elements into a known structure and scaling its cell"}, "ground_state": {"method": "r²SCAN", "program": "dft", "energy_above_hull_meV_per_atom": 66, "magnetic_order": "antiferromagnetic"}, "notes_on_the_results": {"notes": ["In this calculation it is a metal. The spins of Fe are given the atoms' own moments, by Hirshfeld's partitioning, since the DFT code's figure for the moment that turns with each is much smaller, or of the other sign. The magnons depend on that choice, and are rough.", "All of one atom's couplings add up to: Fe +56.0 meV. In such a sum each counts as positive where it favours this order. The model fades them out between 12 and 24 Å, and each sum is of the faded ones, though the chief couplings are given whole. In the model, parallel spins lie 72 meV per spin above this order, with the structure held.", "Cooled in UppASD, the model ends in a spiral or canted state, 0.58 meV per spin below this order. That gain is 2.0% of the cooled state's energy. In that state the Fe–Fe pairs at 5.13 Å that are opposed in this order have a mean cosine of −0.83, and the Fe–Fe pairs at 12.57 Å that are parallel in this order have a mean cosine of +0.17.", "In a classical Monte Carlo (UppASD) the cooled state orders at 77 K, against 221 K in mean field. Since that state isn't the collinear order that was calculated, neither of its temperatures is given as a value. Couplings from small turns may not hold so far from the calculated order, so they suggest only that turning some spins would lower it.", "The response is on a k-mesh of 343 points, with a smearing of 0.1 eV.", "A metal's distant couplings converge slowly. In our test on 142 metals of up to 16 atoms, by the force theorem, a k-mesh 1.5 times as fine, with the couplings faded out by 36 Å, changed the mean-field temperature by a median 1%. It changed those stiffnesses and magnon speeds that we would give as values by a median 3%, and one in ten by over 14%, and it reversed the order's stability against small turns in 9 of the metals."]}, "run_times": {"this_property": ["r²SCAN single point (16 atoms, 4×4×4 k-mesh, spin-polarised, light settings): 8 s on 4 vCPUs (AMD EPYC).", "r²SCAN single point with exchange couplings (16 atoms, 7×7×7 k-mesh, spin-polarised): 15 min on 16 vCPUs (Intel Xeon).", "UppASD, classical Heisenberg Monte Carlo temperature scan with the model's ground state (2 spins and 436 couplings per cell, supercells of some thousands of spins): 8.9 min on 2 vCPUs (AMD EPYC).", "Together these used 4.2 vCPU-hours."]}}